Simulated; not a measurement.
{"formula": "YSb3Se6", "space_group": "P2_1/m", "property": "orbital make-up of the electronic states", "method": {"name": "r²SCAN+rVV10, with Löwdin's projections of the states", "program": "our DFT code", "known_error": "In our tests on 61 crystals, our DFT code and VASP agreed within 0.05 eV on a centre and 1 point on a share nine times in ten, but another choice of orbitals often changes a share by 10 to 60% of itself, and typically moves a centre by 0.1 eV, or by 0.3 for an early metal's d and 0.7 for a metal's p."}, "notes": ["Our DFT code projects the states on free atoms' orbitals, made orthogonal by Löwdin's method, and our own script averages over energy, so counts and shares are approximate.", "A shell's centre is the mean energy of the middle 80% of its filled states, over all its element's atoms, and its marks are the means around their 10% and 90% points. Its count includes its share of the bonds, so a formally empty shell has one too.", "Energies are from the valence-band top, and states are counted down to −17 eV. A shell may have gaps between its marks, so its centre is a mean and needn't be a level. Weight in a distant band can pull a mark far out, and the centre too.", "The shares of the highest filled and the lowest empty state are means over any states that are degenerate with them. Those within 0.3 eV can differ, since a flatter band nearby can outweigh that state.", "The rest of the states lies in shells that aren't named, such as most elements' outer s, or in no orbital, as between the atoms. Most metals' empty p shells aren't projected on, so their neighbours' counts and shares take in part of that weight.", "The d shell of Y is wide enough to take in part of the neighbours' states, so its weight in the filled states can be too high.", "These states are calculated without spin–orbit coupling, which would split Sb 5p and Se 4p.", "The remaining notes are on the crystal's structure and ground state.", "Without spin–orbit coupling, a narrow gap in r²SCAN+rVV10 of a compound of Sb, Te, Hg or Tl can be too wide as well as too narrow."], "structure": {"cell": {"a": 11.84, "b": 3.966, "c": 12.062, "beta": 101.63}, "sites": [["Y", "2e", 0.185, 0.25, 0.0266], ["Sb", "2e", 0.3383, 0.25, 0.4181], ["Sb", "2e", 0.5887, 0.25, 0.1595], ["Sb", "2e", 0.9723, 0.25, 0.7025], ["Se", "2e", 0.1207, 0.25, 0.452], ["Se", "2e", 0.2583, 0.25, 0.7934], ["Se", "2e", 0.6133, 0.25, 0.432], ["Se", "2e", 0.622, 0.25, 0.9529], ["Se", "2e", 0.7849, 0.25, 0.7837], ["Se", "2e", 0.9623, 0.25, 0.1083]], "relaxed_in": "r²SCAN+rVV10", "starting_structure": "a calculated one from the Alexandria database"}, "values": {"filled_shells": {"Y 4d": {"electrons_per_atom": 1.8, "centre_eV": null, "lower_mark_eV": null, "upper_mark_eV": -1.1}, "Sb 5s": {"electrons_per_atom": 1.9, "centre_eV": -8.66, "lower_mark_eV": -13.2, "upper_mark_eV": -1.8}, "Sb 5p": {"electrons_per_atom": 2.5, "centre_eV": null, "lower_mark_eV": null, "upper_mark_eV": -1.7}, "Se 4p": {"electrons_per_atom": 4.5, "centre_eV": -2.75, "lower_mark_eV": -5.7, "upper_mark_eV": -1.0}}, "shares_within_0.3_eV_of_the_valence_band_top_percent": {"Se 4p": 76, "Sb 5p": 10, "Sb 5s": 9, "Y 4d": 2, "the rest": 3}, "shares_within_0.3_eV_of_the_conduction_band_bottom_percent": {"Sb 5p": 57, "Se 4p": 20, "Sb 5s": 4, "Y 4d": 4, "the rest": 15}, "shares_of_the_highest_filled_state_percent": {"Se 4p": 77, "Sb 5p": 10, "Sb 5s": 9, "Y 4d": 1, "the rest": 3}, "shares_of_the_lowest_empty_state_percent": {"Sb 5p": 61, "Se 4p": 14, "Sb 5s": 4, "Y 4d": 3, "the rest": 18}}, "ground_state": {"method": "r²SCAN+rVV10", "program": "our DFT code", "energy_above_hull_meV_per_atom": 12, "magnetic_order": "none"}, "notes_on_the_results": {"notes": ["Part of Y 4d lies far down, among the s bands, which pull its lower mark down to −12.0 eV, and can pull its centre too, which comes out at −3.43 eV, so neither is given as a value.", "Part of Sb 5p lies far down, among the s bands, which pull its lower mark down to −11.0 eV, and can pull its centre too, which comes out at −4.23 eV, so neither is given as a value."]}, "run_times": {"this_property": ["Our DFT code, r²SCAN+rVV10 single point with density of states (20 atoms, 72 k-points, 350-point k-mesh for the density of states): 78 s on 16 vCPUs (AMD EPYC)."]}}